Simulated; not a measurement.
{"formula": "Ba2YBiO6", "space_group": "Fm-3m", "property": "quasiparticle band gap", "method": {"name": "G₀W₀ from r²SCAN, without phonons or spin–orbit coupling, but for the values that name the coupling", "program": "dft", "known_error": "In our tests on nine simple compounds of Tl, Pb or Bi, G₀W₀ from r²SCAN was 0.3 eV too wide on average with spin–orbit coupling."}, "notes": ["For the gap with spin–orbit coupling, each band edge is moved as the coupling moves it in r²SCAN.", "Excitons absorb light below this gap: by some tens of meV in a covalent semiconductor, by up to several tenths of an eV in an oxide, and by 1 to 4 eV where molecular ions or separate groups, such as NO₂⁻ or VO₄³⁻, hold them.", "The DFT code gives the quasiparticle levels, and our own scripts extrapolate them in plane waves and k-points and interpolate them onto a denser mesh of k-points.", "Coordinates of k are in the reciprocal axes of the conventional cell.", "The remaining notes are on the crystal's structure and ground state.", "A real form can lie above another if it is made at high pressure or temperature. DFT can also misrank two forms, as r²SCAN puts rutile above anatase, and hcp Co above bcc."], "caution": "Some of these results are doubtful; see the notes after them.", "structure": {"cell": {"a": 8.604}, "sites": [["Ba", "8c", 0.25, 0.25, 0.25], ["Y", "4a", 0, 0, 0], ["Bi", "4b", 0.5, 0.5, 0.5], ["O", "24e", 0.2571, 0, 0]], "relaxed_in": "r²SCAN", "starting_structure": "a measured one from the Crystallography Open Database"}, "values": {"band_gap_eV": 4.31, "gap_type": "direct, or nearly so", "valence_top_at": "Γ", "conduction_bottom_at": "Γ", "least_direct_gap_eV": 4.31, "numerical_error_eV": 0.06, "quasiparticle_weight_at_valence_top": 0.75, "quasiparticle_weight_at_conduction_bottom": 0.8, "gap_between_the_same_states_in_r²SCAN_eV": 2.86, "gap_between_the_same_states_with_bare_exchange_eV": 11.8, "band_gap_with_spin_orbit_eV": 4.34, "least_direct_gap_with_spin_orbit_eV": 4.34}, "ground_state": {"method": "r²SCAN", "program": "dft", "energy_above_hull_meV_per_atom": 7, "band_gap_eV": 2.81, "band_gap_with_spin_orbit_eV": 2.85, "magnetic_order": "none"}, "notes_on_the_results": {"notes": ["Those differ slightly, which adds to the error of any difference between the runs, and can by itself fail a check.", "Other k-points, in another valley or along a flat band, lie so near an edge in energy that whether the gap is direct is too close to tell. Taken at face value, the valence band is 0.02 eV lower at a point near k = (0.5, 0, 0) than at Γ.", "In r²SCAN the conduction-band bottom lies elsewhere, at X. G₀W₀ puts the band there 0.07 eV above its own bottom.", "On 64 k-points, with the screening and the empty bands cut off at 100 eV, G₀W₀'s gap is an unconverged 4.23 eV. Extrapolating the mesh, from 16 and 64 points, changes that by −0.01 eV. Extrapolating the basis, by runs with harder PAW files and cutoffs of up to 260 eV on a coarser mesh, and by a remainder that is fitted to higher cutoffs in small cells, changes it by +0.09 eV. The numerical error is about ±0.06 eV, mostly from the basis.", "The remaining notes are on the crystal's structure and ground state.", "The crystal lies 7 meV per atom above another structure of this formula, one built by analogy with a form of Ba₂TbBiO₆, in space group C2/m."]}, "run_times": {"this_property": ["G₀W₀@r²SCAN quasiparticle energies with their ground state, 3 runs (10 atoms, 403 bands, 100 eV screening cutoff): from 10 s (4 k-points) to 54 s (4×4×4 k-mesh) on 4 vCPUs (Intel Xeon), summing to 79 s.", "G₀W₀@r²SCAN quasiparticle energies with their ground state, 3 runs (10 atoms, 4 k-points): from 67 s (434 bands, 105 eV screening cutoff) to 13 min (1,561 bands, 260 eV screening cutoff) on 4 vCPUs (Intel Xeon), summing to 16 min.", "r²SCAN single point with band energies (10 atoms, 4×4×4 k-mesh, bands at 4 k-points): 7 s on 4 vCPUs (Intel Xeon).", "r²SCAN+SOC single point with band energies (10 atoms, 4×4×4 k-mesh, with a search for the band edges over many further k-points): 11 s on 16 vCPUs (Intel Xeon).", "Together these used 74 vCPU-minutes."]}}